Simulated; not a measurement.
{"formula": "YbOsO3", "space_group": "Cmcm", "property": "band gap", "method": {"name": "HSE06, without phonons or spin–orbit coupling", "program": "dft", "known_error": "In our one test on a magnet of a 4d or 5d metal HSE06's gap was about 2 eV wider than the measured one, and in 44 magnetic insulators of 3d metals it missed by 0.7 eV on average."}, "notes": ["The least direct gap is taken within one spin.", "HSE06's band edges were sought on its k-mesh, at points where the ground state's bands lie at or near their edges, and where its own levels pointed to a narrower gap. So a place that symmetry doesn't fix is usually taken from those bands, and is only rough.", "HSE06 with spin–orbit coupling isn't set up here for magnets.", "Spin–orbit coupling, which is left out, splits a partly filled f shell, and may change this gap markedly.", "An atomic sphere holds only a third to three quarters of a 4d or 5d ion's spin.", "Coordinates of k are in the reciprocal axes of the conventional cell.", "The remaining notes are on the crystal's structure and ground state.", "r²SCAN binds trivalent Yb too weakly, by about 0.6 eV for each Yb atom beyond its usual error, and divalent YbCl₂ by 0.4, in our tests against measurement. It also puts Yb's filled 4f levels too high, which narrows the gap of a compound of divalent Yb or closes it.", "The magnetic orders were compared without spin–orbit coupling, which is strong on Os, and can change which is lowest.", "r²SCAN can give a metal moments that are too large, or that the real one lacks, and can choose the wrong order."], "caution": "Some of these results are doubtful; see the notes after them.", "values": {"band_gap_eV": 0.77, "gap_type": "between opposite spins", "valence_top_at": "zone-boundary point k = (0, 0, 0.5)", "conduction_bottom_at": "near k = (0.17, 1, 0)", "least_direct_gap_eV": 0.96, "least_direct_gap_at": "near k = (0, 0, 0.22)", "band_gap_with_spin_orbit_eV": null, "sizes_of_the_largest_moments_within_atomic_spheres_μB": {"Yb": 0.97, "Os": 0.54}}, "structure": {"cell": {"a": 3.242, "b": 9.586, "c": 7.248}, "sites": [["Yb", "4c", 0, 0.2428, 0.25], ["Os", "4a", 0, 0, 0], ["O", "4c", 0, 0.9139, 0.25], ["O", "8f", 0, 0.3705, 0.5514]], "relaxed_in": "r²SCAN", "starting_structure": "a calculated one from the Alexandria database"}, "ground_state": {"method": "r²SCAN", "program": "dft", "energy_above_hull_meV_per_atom": 171, "band_gap_eV": 0.0, "band_gap_with_spin_orbit_eV": 0.0, "magnetic_order": "ferrimagnetic", "kind_of_order_is_decided_in_this_method": false}, "notes_on_the_results": {"notes": ["The valence top is in the majority spin, and the conduction bottom in the other.", "HSE06's state is the lower of two that were found with the d or f orbitals filled differently, by 3 meV per atom.", "HSE06's run for the gap ends with other moments than the ground state's: the net moment per formula unit goes from 0.61 to 1.00 μB.", "HSE06 can hold up moments and open a false gap in a compound of a 4d or 5d metal that is really a metal, as many ruthenates and molybdates are.", "The structure was relaxed as a metal's, since r²SCAN leaves it no gap.", "The remaining notes are on the crystal's structure and ground state.", "The magnetic order is undecided, since the lowest states are too close to rank with confidence.", "With an open 4f shell on Yb, the crystal may really have a gap: in our tests r²SCAN left none in NaYbS₂, to which HSE06 gave 2.2 eV."]}, "run_times": {"this_property": ["HSE06 single point with band energies, 3 runs (10 atoms, 144 k-points, spin-polarised): from 15 min to 17 min (both of those: bands at 10 k-points) on 16 vCPUs, summing to 49 min.", "PBEsol+U single point, 7 runs (10 atoms, 24 k-points, spin-polarised): 10 to 49 s each on 4 vCPUs (AMD EPYC), summing to 2.5 min.", "PBEsol+U search for the lowest filling of the orbitals (10 atoms, 24 k-points, spin-polarised, light settings): 39 s on 4 vCPUs (AMD EPYC).", "Together these used 13 vCPU-hours."]}}